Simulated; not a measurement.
{"formula": "Y12Ni6In", "space_group": "Im-3", "property": "magnetic moments under pressure", "method": {"name": "r²SCAN, from cells of slightly less and more volume with the shape and atoms relaxed, at 0 K", "program": "dft", "known_error": "In our tests of r²SCAN on three strongly magnetic metals, the net moment's fall with pressure was within 12% of the measured one in two of them, but three times too small in YFe₂, and in 29 crystals whose d ln m/d ln V was 1 or more, another meta-GGA found no magnetic order in half, and typically differed by a factor of two in the rest."}, "caution": "The crystal's structure or ground state is in some doubt; see the notes after the results.", "structure": {"cell": {"a": 9.732}, "sites": [["Y", "24g", 0, 0.1885, 0.3034], ["Ni", "12e", 0.1201, 0, 0.5], ["In", "2a", 0, 0, 0]], "relaxed_in": "r²SCAN", "starting_structure": "a calculated one from the Materials Project"}, "values": {"log_moment_slope_with_log_volume": 3.36, "hydrostatic_bulk_modulus_GPa": 59.7}, "ground_state": {"method": "r²SCAN", "program": "dft", "energy_above_hull_meV_per_atom": 0, "magnetic_order": "ferromagnetic", "kind_of_order_is_decided_in_this_method": false}, "notes_on_the_results": {"notes": ["With 2% less and more volume (steps of 0.02 in ln V), and the shape and atoms relaxed, in the same magnetic order, the pressure changes by +1.24 and −1.15 GPa, which is a bulk modulus of 59.7 GPa.", "The integral of the spin density's size, which is 0.12 μB per atom, changes by −7.34% when squeezed and by +6.12% when stretched, so d ln m/d ln V is 3.36. The net moment changes by −0.157 and +0.140 μB per formula unit.", "The remaining notes are on the crystal's structure and ground state.", "The magnetic order is undecided, since a rougher run with opposed spins, which are slight within the atomic spheres, ended near or below parallel spins and wasn't followed up. DFT often gives a metal weak moments that the real one lacks, so this one's may not be real."]}, "run_times": {"this_property": ["r²SCAN relaxation in a fixed cell, 3 runs (19 atoms, 6×6×6 k-mesh, spin-polarised): from 35 s (2 steps) to 65 s (3 steps) on 16 vCPUs (AMD EPYC), summing to 2.5 min."]}}